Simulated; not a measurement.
{"formula": "Tl3InSb2Se6", "space_group": "C2/m", "property": "electric field gradients and quadrupole couplings", "method": {"name": "r²SCAN+rVV10", "program": "dft", "known_error": "In our tests on 74 crystals, 83 quadrupole couplings of various elements lay typically 10% from the measured ones, and within 25% four times in five, though small ones can be far off."}, "notes": ["The gradients are for atoms at rest. Vzz is the tensor's principal value of largest size. A coupling is the size of eQVzz/h, for the isotope's tabulated quadrupole moment Q (Stone, IAEA, INDC(NDS)-0833, 2021). A site's number counts its element's sites in the structure's order.", "Spin–orbit coupling is left out, which can move the gradients at and beside Tl, In and Sb. In our tests it moved some heavy elements' by next to nothing, and Bi's in Bi₂Se₃ by over half.", "We haven't compared a gradient at Tl1 and Tl2 with measurement, so the known error doesn't cover it.", "The remaining notes are on the crystal's structure and ground state.", "Without spin–orbit coupling, a narrow gap in r²SCAN+rVV10 of a compound of Sb, Te, Hg or Tl can be too wide as well as too narrow.", "With spin–orbit coupling a gap in r²SCAN+rVV10 is usually too narrow, so it needn't be nearer the real one than the gap without."], "structure": {"cell": {"a": 7.121, "b": 12.317, "c": 7.951, "beta": 107.41}, "sites": [["Tl", "2a", 0, 0, 0], ["Tl", "4g", 0, 0.3306, 0], ["In", "2d", 0, 0.5, 0.5], ["Sb", "4h", 0, 0.1667, 0.5], ["Se", "4i", 0.2485, 0, 0.7117], ["Se", "8j", 0.23, 0.3389, 0.7073]], "relaxed_in": "r²SCAN+rVV10", "starting_structure": "a calculated one from the Alexandria database"}, "values": {"sites": {"Tl1": {"Vzz_1e21_V_per_m2": -8.99, "asymmetry": 0.47}, "Tl2": {"Vzz_1e21_V_per_m2": -8.08, "asymmetry": 0.06}, "In": {"Vzz_1e21_V_per_m2": 1.1, "asymmetry": 0.62, "isotope": "115In", "quadrupole_coupling_size_MHz": 20.6, "highest_NQR_line_MHz": 3.33}, "Sb": {"Vzz_1e21_V_per_m2": 0.31, "asymmetry": 0.54, "Vzz_axis": "at 55° to its shortest bond (to Se)", "isotope": "121Sb", "quadrupole_coupling_size_MHz": 4.01, "highest_NQR_line_MHz": 1.14}, "Se1": {"Vzz_1e21_V_per_m2": -2.75, "asymmetry": 0.31}, "Se2": {"Vzz_1e21_V_per_m2": -3.03, "asymmetry": 0.23}}}, "ground_state": {"method": "r²SCAN+rVV10", "program": "dft", "energy_above_hull_meV_per_atom": 13, "magnetic_order": "none"}, "notes_on_the_results": {"notes": ["By Löwdin's projections, Sb's p orbital along the axis of Vzz holds 0.80 electrons, and the two across it 0.80 each on average. These counts move charge from anions to cations, so they compare only between sites with like neighbours, and to about 0.03 electron. In our tests an imbalance of under 0.2 electron followed the gradient poorly."]}, "run_times": {"this_property": ["r²SCAN+rVV10 single point with electric field gradients (12 atoms, 108 k-points): 13 s on 16 vCPUs (Intel Xeon).", "r²SCAN+rVV10 single point (12 atoms, 108 k-points): 10 s on 16 vCPUs (AMD EPYC).", "Together these used 6.1 vCPU-minutes."]}}